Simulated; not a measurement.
{"formula": "AlP", "space_group": "F-43m", "property": "a first look at the phonon spectrum and its stability", "method": {"name": "harmonic phonons in a learned potential, starting from the crystal as relaxed in r²SCAN", "program": "the learned potential PET-OMat", "settings": {"potential": "PET-OMat"}, "run_in": "PET-OMat", "by_quantity": ["standard entropy: PET-OMat, harmonic, on a structure that the potential relaxed and DFT didn't, at 298 K", "heat capacity: PET-OMat, harmonic, at constant volume, on a structure that the potential relaxed and DFT didn't, at 298 K", "highest phonon at Γ without LO–TO splitting: PET-OMat, harmonic, on a structure that the potential relaxed and DFT didn't"], "in_general": "The potential, and not DFT, relaxes the crystal. Force constants come from moving each atom in a supercell. A potential has no electric fields or spins, so the LO–TO splitting is missing. In PET-MAD, 14 of 217 non-magnetic crystals known at room temperature have imaginary modes, and nine in ten of the stable ones' entropies lie within 8% of measured ones (CRC Handbook; Robie and Hemingway, 1995). The potential gives the forces, and no DFT is run. Our own scripts relax the crystal, and find the force constants and frequencies at the calculated wavevectors. phonopy interpolates, and the scripts sum over its modes."}, "notes": ["Dispersion: every mode's frequency in cm⁻¹ along three lines from Γ, in the reciprocal axes of the conventional cell, up to the wave that doubles the primitive cell. A point with * is interpolated."], "values": {"has_no_imaginary_phonon_by_a_learned_potential": true, "lowest_optical_phonon_at_Γ_(negative_if_imaginary)_by_a_learned_potential_in_cm⁻¹": 427, "highest_phonon_at_Γ_without_the_LO_shift_by_a_learned_potential_in_cm⁻¹": 427, "lowest_phonon_among_the_waves_that_double_the_cell_(negative_if_imaginary)_by_a_learned_potential_in_cm⁻¹": 105, "most_imaginary_phonon_(negative_or_0_if_there_is_none)_by_a_learned_potential_in_cm⁻¹": 0, "top_of_the_phonon_spectrum_by_a_learned_potential_in_cm⁻¹": 469, "mean_phonon_frequency_by_a_learned_potential_in_cm⁻¹": 296, "ratio_of_the_lowest_phonon_gap's_upper_edge_to_its_lower_(1_if_there_is_no_gap)_by_a_learned_potential": 1.02, "zero-point_energy_by_a_learned_potential_in_meV_per_atom": 55.0, "vibrational_entropy_at_298_K_by_a_learned_potential_in_J/(K·mol_of_atoms)": 21.2, "harmonic_heat_capacity_at_298_K_by_a_learned_potential_in_J/(K·mol_of_atoms)": 20.7}, "structure": {"cell": {"a": 5.479}, "sites": [["Al", "4a", 0, 0, 0], ["P", "4c", 0.25, 0.25, 0.25]], "relaxed_in": "r²SCAN", "starting_structure": "a measured one from the Crystallography Open Database"}, "notes_on_the_results": {"notes": ["Harmonic phonons in the learned potential PET-OMat, which learned PBE, from moving each atom in a supercell at least 19 Å across. The potential itself relaxed the crystal, to 20.90 Å³ per atom, and every value here is for that structure, which DFT didn't relax. The potential has no electric fields, so a polar insulator's LO–TO splitting is missing, and the top of its spectrum may be too low.", "Stability: no mode is imaginary at the wavevectors that were calculated, and the interpolation finds none between them, though it can miss a weak instability to a uniform strain.", "At Γ the optical modes are at 427 (×3) cm⁻¹. The whole spectrum's top is 469 cm⁻¹.", "On the zone's boundary, where a wave doubles the cell, the lowest mode at each point is 105 cm⁻¹ at L and 144 cm⁻¹ at X. The softest has 53% of its kinetic energy on P and 47% on Al, and moves the atoms mostly across the wavevector.", "Branches, with each element's share of their kinetic energy: 3 from 0 to 341 cm⁻¹ (55% P, 45% Al); 3 from 347 to 469 cm⁻¹ (55% Al, 45% P). The gap between them is 6 cm⁻¹ wide, and the frequency of its upper edge is 1.02 times that of its lower edge.", "The mean frequency is 296 cm⁻¹. By element it is 300 for Al and 292 for P. At 298 K the root-mean-square displacement along one axis is 0.086 Å for Al and 0.082 Å for P.", "The zero-point energy is 55.0 meV per atom, and the vibrational free energy, with it, is 26 meV per atom at 298 K, −67 at 600 K and −248 at 1000 K. At 298 K the entropy is 21.2 and the heat capacity at constant volume 20.7 J/(K·mol of atoms), which is 83% of 3R. These leave out anharmonicity, thermal expansion and any part of the electrons or spins.", "Along (ζ, 0, 0), ζ = 0: 0 (×3), 427 (×3); ζ = 1/4*: 79 (×2), 106, 423 (×2), 456; ζ = 1/2: 119 (×2), 211, 405 (×2), 461; ζ = 3/4*: 137 (×2), 296, 398 (×2), 428; ζ = 1: 144 (×2), 341, 396 (×2), 403.", "Along (ζ, ζ, 0), ζ = 0: as above; ζ = 1/4: 76, 104, 157, 414, 418, 469; ζ = 1/2: 126, 180, 259, 387, 404, 429; ζ = 3/4: 143, 197, 318, 361, 397, 416; ζ = 1: 144 (×2), 341, 396 (×2), 403.", "Along (ζ, ζ, ζ), ζ = 0: as above; ζ = 1/8*: 57 (×2), 106, 424 (×2), 452; ζ = 1/4*: 88 (×2), 200, 419 (×2), 455; ζ = 3/8*: 100 (×2), 288, 412, 414 (×2); ζ = 1/2: 105 (×2), 332, 386, 412 (×2)."]}, "run_times": {"this_calculation": ["The learned potential PET-OMat, relaxation, and finite-displacement phonons in a supercell (256 atoms, 12 displacements): 12 s on 4 vCPUs (Intel Xeon).", "phonopy, phonon spectrum and thermal properties from given force constants (2 atoms): 1 s on 4 vCPUs (AMD EPYC).", "phonopy, phonon dispersion from given force constants (2 atoms): 1 s on 4 vCPUs (AMD EPYC).", "Together these used 56 vCPU-seconds."]}}